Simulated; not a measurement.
{"formula": "PdAu6Sn", "space_group": "Amm2", "property": "band gap", "method": {"name": "HSE06, without phonons or spin–orbit coupling", "program": "dft", "known_error": "In our tests HSE06 closed several narrow gaps, of up to 0.3 eV, and an optical one of 0.75 eV. A zero can also be false where the real crystal has a lower symmetry."}, "structure": {"cell": {"a": 4.906, "b": 5.696, "c": 10.159}, "sites": [["Pd", "2a", 0, 0, 0], ["Au", "2b", 0.5, 0, 0.1628], ["Au", "2b", 0.5, 0, 0.6667], ["Au", "4d", 0, 0.2498, 0.2495], ["Au", "4e", 0.5, 0.2465, 0.915], ["Sn", "2a", 0, 0, 0.4988]], "relaxed_in": "r²SCAN", "starting_structure": "a calculated one from the Alexandria database"}, "values": {"band_gap_eV": 0.0, "band_gap_with_spin_orbit_eV": null}, "ground_state": {"method": "r²SCAN", "program": "dft", "energy_above_hull_meV_per_atom": 53, "band_gap_eV": 0.0, "band_gap_with_spin_orbit_eV": 0.0, "magnetic_order": "none"}, "notes_on_the_results": {"notes": ["HSE06 with spin–orbit coupling wasn't run, since so plain a metal would have no gap with it either."]}, "run_times": {"this_property": ["HSE06 single point with band energies (8 atoms, 150 k-points, bands at 8 k-points): 36 s on 16 vCPUs (AMD EPYC)."]}}